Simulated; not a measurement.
{"formula": "Y2Zr2O7", "space_group": "C2/m", "property": "lattice thermal conductivity", "of": {"temperature_K": 300}, "method": {"name": "the phonons' Boltzmann equation with three-phonon, four-phonon and isotope scattering, and wave-like tunnelling between branches, on forces from r²SCAN", "program": "The DFT code, phono3py 4.13 and FourPhonon 1.3, with our own scripts for the force constants", "known_error": "In our test of r²SCAN near 300 K on 44 crystals that are bonded in three dimensions, it lay typically 13% above single crystals' measured values and 50% above polycrystals', and one in ten was off by a factor of 2."}, "notes": ["The crystal is taken as perfectly ordered, and any mixing of its elements on one kind of site, as in a solid solution, would usually lower the conductivity, and greatly if their masses differ widely.", "The conductivity is a mean over directions, for the perfect lattice as it is at 0 K, whether or not that survives to this temperature.", "The force constants were fitted to the forces in 128 randomly displaced supercells, with Born charges found by perturbation theory with r²SCAN.", "The strongest bonds set the cubic forces' share, which says little of a loosely held atom.", "The carriers' medians are weighted by the heat that each mode carries, and that of the free path needn't be the product of the other two. These medians follow whichever modes still carry the heat, so more scattering can raise them.", "Branches are counted from the lowest at each wavevector.", "The phonons' mesh has 990 wavevectors, and a listed mode's share of the heat is that of all its equivalent wavevectors together. The modes nearest Γ also stand for the longer waves that the mesh misses, so their shares, and those of the lowest frequencies, depend on the mesh. The four-phonon rates are sampled at random, so the lifetime and share of a mode that is scattered mostly that way can be far off.", "Tunnelling between branches is in the conductivity, and is left out of the shares of the heat and of the medians.", "An element's sites are numbered in the order in which the structure lists them.", "Wavevectors q are in the reciprocal axes of the conventional cell.", "The remaining notes are on the crystal's structure and ground state.", "The gap in r²SCAN is typically 20 to 30% too narrow, by our tests."], "caution": "The crystal's structure or ground state is in some doubt; see the notes after the results.", "values": {"conductivity_W_per_m_K": 4.4, "conductivity_by_axis_W_per_m_K": {"a": 5.0, "b": 4.2, "c": 4.0}, "principal_conductivities_W_per_m_K": [3.9, 4.2, 5.2], "isotopically_pure_conductivity_W_per_m_K": 4.4, "conductivity_in_100_nm_grains_W_per_m_K": 3.2, "conductivity_by_axis_within_one_100_nm_grain_W_per_m_K": {"a": 3.7, "b": 3.1, "c": 2.9}, "frequency_below_which_heat_is_carried_in_100_nm_grains_cm-1": {"50%": 66, "90%": 345}, "percent_of_heat_by_the_lowest_three_branches_in_100_nm_grains": 65, "lattice_thermal_diffusivity_mm2_per_s": 2.2, "isochoric_heat_capacity_MJ_per_m3_K": 2.0, "heat_carriers": {"median_free_path_nm": 30, "median_speed_km_per_s": 3.3, "median_lifetime_ps": 8.0, "percent_of_heat_capacity_that_carries_half_the_heat": 0.98}, "frequency_below_which_heat_is_carried_cm-1": {"50%": 52, "90%": 257}, "percent_of_heat_by_frequency_cm-1": {"0 to 50": 48, "50 to 100": 29, "100 to 150": 6, "150 to 200": 4, "200 to 250": 3, "250 to 300": 2, "300 to 350": 1, "350 to 400": 1, "400 to 450": 1, "over 450": 5}, "percent_of_heat_by_branch": {"1": 35, "2": 27, "3": 13, "4": 4, "5": 1, "6": 1, "7 to 33": 19}, "modes_that_carry_the_most_heat": [{"branch": 2, "at": "q = (0, 1/5, 0)", "equivalent_wavevectors": 2, "frequency_cm-1": 24, "speed_km_per_s": 3.3, "lifetime_ps": 96, "percent_of_heat": 2.9}, {"branch": 1, "at": "q = (1/9, 0, 0)", "equivalent_wavevectors": 2, "frequency_cm-1": 17, "speed_km_per_s": 3.4, "lifetime_ps": 110, "percent_of_heat": 2.4}, {"branch": 2, "at": "q = (0, 1/5, 1/11)", "equivalent_wavevectors": 4, "frequency_cm-1": 27, "speed_km_per_s": 4.5, "lifetime_ps": 26, "percent_of_heat": 2.1}, {"branch": 1, "at": "q = (0, 1/5, 1/11)", "equivalent_wavevectors": 4, "frequency_cm-1": 22, "speed_km_per_s": 3.7, "lifetime_ps": 32, "percent_of_heat": 1.8}, {"branch": 2, "at": "q = (1/9, 0, −1/11)", "equivalent_wavevectors": 2, "frequency_cm-1": 24, "speed_km_per_s": 3.6, "lifetime_ps": 66, "percent_of_heat": 1.6}, {"branch": 2, "at": "q = (0, 0, 1/11)", "equivalent_wavevectors": 2, "frequency_cm-1": 18, "speed_km_per_s": 3.6, "lifetime_ps": 59, "percent_of_heat": 1.5}, {"branch": 2, "at": "q = (1/9, 0, 0)", "equivalent_wavevectors": 2, "frequency_cm-1": 18, "speed_km_per_s": 3.6, "lifetime_ps": 60, "percent_of_heat": 1.5}, {"branch": 3, "at": "q = (1/9, 1/5, 0)", "equivalent_wavevectors": 4, "frequency_cm-1": 56, "speed_km_per_s": 6.4, "lifetime_ps": 8.6, "percent_of_heat": 1.4}], "heat_capacity_weighted_anharmonic_linewidth_percent_of_frequency": 4.0, "cubic_forces_at_classical_thermal_displacements_percent_of_harmonic": 15, "four_phonon_percent_of_heat_carrying_phonons_scattering": 20, "tunnelling_percent_of_conductivity": 10}, "structure": {"cell": {"a": 6.941, "b": 9.44, "c": 5.564, "beta": 99.84}, "sites": [["Y", "4g", 0, 0.3087, 0], ["Zr", "4i", 0.2569, 0, 0.4007], ["O", "2c", 0, 0, 0.5], ["O", "4i", 0.442, 0, 0.7315], ["O", "8j", 0.2328, 0.1742, 0.2009]], "relaxed_in": "r²SCAN", "starting_structure": "a calculated one from the Materials Project"}, "ground_state": {"method": "r²SCAN", "program": "dft", "energy_above_hull_meV_per_atom": 127, "magnetic_order": "none"}, "notes_on_the_results": {"notes": ["The direction of the lowest principal value lies 10° from c.", "The conductivity would be 31% higher without four-phonon scattering, and 1% lower in the relaxation-time approximation.", "Our own correction for the longest sound waves, which phono3py's mesh samples poorly, gives 11% of the conductivity.", "The grains' walls are taken to scatter every phonon. The conductivity in grains includes 0.46 W/(m K) of tunnelling, which was calculated again with the walls' scattering added to the modes' widths. The values by axis within one grain include tunnelling.", "Tunnelling isn't calculated again for the mean values without four-phonon scattering and with one isotope of each element, but is held at 0.46 W/(m K).", "By the fitted force constants, the lowest optical mode at Γ is 71 cm⁻¹, with 56% of its kinetic energy on O (55% on O3) and 42% on Zr; and the lowest mode of the waves that double the cell, at q = (1/2, 1/2, 0), is 38 cm⁻¹, with 42% of its kinetic energy on Zr, 40% on Y and 18% on O (11% on O3). Under 40 cm⁻¹ the fit can be off by tens of cm⁻¹, and can hide a weak instability. A mode can be low because its atoms are heavy, so these shares needn't show which atom is held most loosely.", "A separate calculation of its harmonic spectrum, by frozen waves, found no imaginary mode at its own wavevectors.", "The remaining notes are on the crystal's structure and ground state.", "Another structure of this formula, one from the Materials Project in space group Fd-3m, lies 73 meV per atom below the crystal."]}, "run_times": {"this_property": ["Drawing of randomly displaced supercells: 2 s on 4 vCPUs (AMD EPYC).", "r²SCAN single point, 88 runs: from 11 s (33 atoms, 6 k-points) to 24 s (44 atoms, 2×2×2 k-mesh) on 4 vCPUs, summing to 25 min.", "r²SCAN single point, 44 runs: from 7 s (55 atoms, 6 k-points) to 15 s (55 atoms, 12 k-points) on 16 vCPUs (AMD EPYC), summing to 6.9 min.", "r²SCAN DFPT permittivity and Born charges with their ground state (11 atoms, 60 k-points, further k-points of its own for the field's response): 13 s on 16 vCPUs (AMD EPYC).", "phono3py and FourPhonon, phonon Boltzmann transport with three-phonon scattering and randomly sampled four-phonon processes, after a fit of force constants to given forces (11 atoms, 990 three-phonon q-points): 9.0 min on 16 vCPUs (AMD EPYC).", "Together these used 6.0 vCPU-hours."]}}